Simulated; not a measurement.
{"formula": "La3Si5", "space_group": "P-62c", "property": "relaxed structure and formation energy", "method": {"name": "r²SCAN", "program": "dft", "known_error": "On alloys and other crystals with few anions or none in our tests, it missed measured formation enthalpies by 0.05 eV per atom and volumes by 1.5% on average. Its competing phases and elements may have used one too. Put on one zero, their energies agreed within 0.13 meV per atom in nine of ten, but about one magnetic run in fifty ended in another state."}, "notes": ["A learned potential took the relaxation's first steps, and DFT finished it. No distortion of lower symmetry was looked for, except any that an order of spins or orbitals brings, so the crystal may be unstable against one.", "The hull is built from a list of measured and predicted phases of these elements, in the same method. Most of those were relaxed by a learned potential and then loosely by DFT, which in a few left the potential's cell as it was.", "The states at the Fermi level are averaged over about 0.1 eV.", "A label such as Si1 counts that element's sites, in the structure's order.", "The formation energy is relative to double hcp La and diamond Si."], "structure": {"cell": {"a": 7.039, "c": 8.792}, "sites": [["La", "6g", 0.3337, 0, 0], ["Si", "2b", 0, 0, 0.25], ["Si", "2c", "1/3", "2/3", 0.25], ["Si", "6h", 0.3445, 0.3291, 0.25]], "relaxed_in": "r²SCAN", "before_relaxation": {"source": "a calculated one, made by putting other elements into a structure from the Materials Project or the Crystallography Open Database and relaxing it with the learned potential PET-OMat", "space_group": "P-62c", "cell": {"a": 7.051, "c": 8.72}, "sites": [["La", "6g", 0.3321, 0, 0], ["Si", "2b", 0, 0, 0.25], ["Si", "2c", "1/3", "2/3", 0.25], ["Si", "6h", 0.3477, 0.3319, 0.25]]}}, "values": {"formation_energy_eV_per_atom": -0.753, "energy_above_hull_meV_per_atom": 0, "cohesive_energy_eV_per_atom": 5.14, "band_gap_eV": 0.0, "states_at_fermi_level_per_eV_per_atom": 0.35, "unenhanced_sommerfeld_coefficient_mJ_per_K2_per_mol_of_atoms": 0.82, "density_g_per_cm3": 4.9, "volume_Å3_per_atom": 23.58, "magnetic_order": "none", "dimensions_of_bonding": 3, "is_polar": false, "nearest_neighbours_Å": {"Si–Si": 2.37, "La–Si": 3.17}, "neighbours": {"La": "10 Si at 3.17 to 3.29 Å", "Si1": "3 Si at 2.37 Å and 6 La at 3.22 Å", "Si2": "3 Si at 2.42 Å and 6 La at 3.21 Å", "Si3": "2 Si at 2.37 and 2.42 Å (116° apart) and 6 La (2 at 3.17, 2 at 3.20 and 2 at 3.29 Å)"}, "lowest_mixture_of_other_formulas": [{"formula": "La10Si17", "space_group": "Imm2", "share_of_atoms": 0.92, "formation_energy_eV_per_atom": -0.747, "structure_is_by_analogy": true}, {"formula": "La3Si4", "space_group": "Immm", "share_of_atoms": 0.08, "formation_energy_eV_per_atom": -0.783, "structure_is_from": "Alexandria"}], "energy_above_that_mixture_meV_per_atom": -4}, "notes_on_the_results": {"notes": ["Another structure of this formula, one built by analogy with a form of La₃Ge₅, in space group Fdd2, lies 4 meV per atom above the crystal, which counts as a tie, and has nearly the same volume.", "The relaxed crystal is itself among the listed phases, one built by analogy with a form of Sm₃Ge₅.", "No lower state came from starting with parallel spins."]}, "run_times": {"relaxation_and_ground_state": ["The learned potential PET-MAD, first guess at the structure, which DFT may not use (16 atoms): 10 s on 4 vCPUs (Intel Xeon).", "r²SCAN single point, 5 runs (16 atoms): from 17 s (100 k-points, light settings) to 46 s (294 k-points) on 4 vCPUs (AMD EPYC), summing to 2.7 min.", "r²SCAN relaxation (16 atoms, 135 k-points, 5 steps): 14 s on 16 vCPUs (AMD EPYC).", "r²SCAN single point with band energies (16 atoms, 180 k-points, bands at 78 k-points): 26 s on 16 vCPUs (AMD EPYC).", "Together these used 22 vCPU-minutes."]}}